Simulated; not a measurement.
{"formula": "PtS", "space_group": "P4_2/m", "property": "point defect", "of": {"defect": "interstitial Cu"}, "method": {"name": "r²SCAN supercell at one k-point, searched from several starting structures in PBEsol, corrected for its size, and set against HSE06's band edges", "program": "VASP 6.6.1, with our DFT code for the band edges and the permittivity, and pydefect 0.10.1 for the correction", "known_error": "This sort of defect wasn't checked systematically, but donors' levels deeper than 0.1 eV were 0.4 eV from measured ones on average, and anion vacancies' 0.6 eV; formation energies were 0.5 eV off for Schottky and Frenkel pairs, nearly all in halides, and a like calculation of neutral oxygen vacancies was 0.8 eV off."}, "notes": ["Only its likeliest places were calculated, so a lower one may have been missed. Only the nearest neighbours are listed, so longer bonds may be left out.", "The remaining notes are on the crystal's structure and ground state.", "A real form can lie above another if it is made at high pressure or temperature. DFT can also misrank two forms, as r²SCAN puts rutile above anatase, and hcp Co above bcc."], "caution": "Some of these results are doubtful; see the notes after them.", "structure": {"cell": {"a": 6.45, "c": 6.616}, "sites": [["Pt", "2c", 0, 0.5, 0], ["Pt", "2e", 0, 0, 0.25], ["Pt", "4j", 0.4709, 0.2556, 0], ["S", "8k", 0.1937, 0.3072, 0.2269]], "relaxed_in": "r²SCAN", "starting_structure": "a calculated one from the Materials Project"}, "values": {"host_band_gap_eV": 1.25, "stable_charges": [1, 0], "transition_levels": [{"charges": "+1/0", "above_valence_band_eV": 1.21, "below_conduction_band_eV": 0.04, "kind": "shallow donor"}], "formation_energy_with_fermi_level_at_valence_band_top_eV": {"+1": 0.56, "0": 1.77}, "formation_energy_with_fermi_level_in_mid_gap_eV": 1.19, "growth_for_these_energies": {"favours_the_defect": "most", "chemical_potentials_from_elements_at_0_K_eV": {"Cu": -0.06}, "in_equilibrium_with": ["solid PtCu₃ from the Materials Project", "solid Cu₃S₂ (structure by analogy)"]}}, "ground_state": {"method": "r²SCAN", "program": "our DFT code", "energy_above_hull_meV_per_atom": 36, "magnetic_order": "none"}, "notes_on_the_results": {"notes": ["Charges from +3 to −1 were calculated, in a supercell of 64 atoms whose images lie 11.3 Å apart. There, at one mean-value k-point, away from Γ, VASP relaxed twelve defect structures with PBEsol, and then, with r²SCAN, the best at each charge that the defect held. A relaxation stops, often at its first step in the second functional, once it is predicted to gain under 4 meV more in the first or 8 meV in the second, and that gain is counted. One that runs out of steps may have up to 50 meV left. The size correction (after Kumagai and Oba) uses a static permittivity of 15.3 to 15.9 by axis, from our DFT code's perturbation theory with r²SCAN. That functional gives this crystal a direct gap of only 0.54 eV, so the permittivity is a rough one, from a coarse k-mesh that avoids the points of high symmetry.", "Aligned by the mean electrostatic potential, HSE06's valence-band top lies 0.56 eV below r²SCAN's, and its conduction-band bottom 0.30 eV above r²SCAN's, whose gap is 0.39 eV with the supercell's settings. These values leave out spin–orbit coupling, which narrows the ground state's gap by 0.07 eV. Unless it is said below, a deep level stays put while those edges move, so its depth changes by that edge's shift.", "The level (+1/0) is shallow: no deeper state of its electron was found by a search that began in PBEsol, and a hydrogen-like model with a calculated band mass of 0.69 free-electron masses binds it by roughly 0.039 eV.", "At a charge of +1, it has 2 S at 2.18 Å and 3 Pt at 2.41 to 2.51 Å.", "From its element at 0 K, whatever else that would form, it costs 0.06 eV less.", "Where Cu has a partly filled d or f shell, its levels are less sure, since r²SCAN misplaces such a shell. This method can miss carriers that trap themselves on low-spin Co in its oxides, so it may miss one on Pt here, and a shallow level may in truth be deep.", "The remaining notes are on the crystal's structure and ground state.", "The crystal lies 36 meV per atom above another structure of this formula, a measured one (COD 1011334) in space group P4_2/mmc.", "In r²SCAN, a gap as narrow as this crystal's is often half the real one, or less."]}, "run_times": {"this_property": ["Our DFT code, r²SCAN single point (16 atoms, 36 k-points): 6 s on 4 vCPUs (AMD EPYC).", "Our DFT code, HSE06 single point with band energies (16 atoms, 54 k-points, bands at 5 k-points): 1.7 min on 16 vCPUs (AMD EPYC).", "Our DFT code, r²SCAN single point with band energies (16 atoms, 5×5×5 k-mesh, bands at 4 k-points): 14 s on 4 vCPUs (AMD EPYC).", "Our DFT code, r²SCAN DFPT permittivity and Born charges with their ground state (16 atoms, 32 k-points): 2.5 min on 16 vCPUs (AMD EPYC).", "Our DFT code, r²SCAN DFPT Γ-point phonons with their ground state (16 atoms, 32 k-points): 10 min on 16 vCPUs (AMD EPYC).", "pydefect, finite-size charge corrections, 12 runs: 1 to 3 s each on 4 vCPUs, summing to 19 s.", "Its runs, timed or not, include those on the perfect crystal, and any on an element, but not those behind its hull of competing phases."]}}